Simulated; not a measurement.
{"formula": "BaMn2V2O8", "space_group": "I4_1/acd", "property": "lattice thermal conductivity", "of": {"temperature_K": 300}, "method": {"name": "the phonons' Boltzmann equation with three-phonon, four-phonon and isotope scattering but none by spins, and wave-like tunnelling between branches, on forces from r²SCAN+U", "program": "The DFT code, phono3py 4.13 and FourPhonon 1.3, with our own scripts for the force constants", "known_error": "In our test of r²SCAN near 300 K on 44 crystals that are bonded in three dimensions, it lay typically 13% above single crystals' measured values and 50% above polycrystals', and one in ten was off by a factor of 2. None of those was a metal or a magnet, or held hydrogen."}, "notes": ["The conductivity is a mean over directions, for the perfect lattice as it is at 0 K, whether or not that survives to this temperature.", "The force constants were fitted to the forces in 28 randomly displaced supercells, with Born charges found by perturbation theory with PBEsol+U, on the crystal as relaxed in that, with a U of 3.9 eV on Mn and 2.4 eV on V.", "The forces are those of the antiferromagnetic state that was calculated, at 0 K. Heat that the spins carry is left out, and so is their scattering of phonons. That scattering would lower the lattice's part, above all where the spins are disordered. In our test at 300 K, MnF₂, MnO and MnTe, and NiO and Fe₂O₃ with a U, came out at 0.7 to 1.4 times their measured conductivities, but Cr₂O₃ at 3.4 times.", "The strongest bonds set the cubic forces' share, which says little of a loosely held atom.", "The carriers' medians are weighted by the heat that each mode carries, and that of the free path needn't be the product of the other two. These medians follow whichever modes still carry the heat, so more scattering can raise them.", "Branches are counted from the lowest at each wavevector.", "The phonons' mesh has 90 wavevectors, and a listed mode's share of the heat is that of all its equivalent wavevectors together. The modes nearest Γ also stand for the longer waves that the mesh misses, so their shares, and those of the lowest frequencies, depend on the mesh.", "Tunnelling between branches is in the conductivity, and is left out of the shares of the heat and of the medians.", "An element's sites are numbered in the order in which the structure lists them.", "The heat capacity and the diffusivity too are the vibrations' alone.", "Wavevectors q are in the reciprocal axes of the conventional cell.", "The remaining notes are on the crystal's structure and ground state.", "In our tests on oxides of divalent Mn or Ni, the gap in r²SCAN with a U was mostly too narrow, by up to 1.8 eV.", "r²SCAN+U can choose the wrong magnetic order, or give one to a crystal that really has none."], "values": {"conductivity_W_per_m_K": 2.0, "conductivity_by_axis_W_per_m_K": {"a": 1.6, "b": 1.6, "c": 2.8}, "isotopically_pure_conductivity_W_per_m_K": 2.0, "conductivity_in_100_nm_grains_W_per_m_K": 1.7, "conductivity_by_axis_within_one_100_nm_grain_W_per_m_K": {"a": 1.4, "b": 1.4, "c": 2.2}, "frequency_below_which_heat_is_carried_in_100_nm_grains_cm-1": {"50%": 57, "90%": 226}, "percent_of_heat_by_the_lowest_three_branches_in_100_nm_grains": 49, "lattice_thermal_diffusivity_mm2_per_s": 0.82, "isochoric_heat_capacity_MJ_per_m3_K": 2.41, "heat_carriers": {"median_free_path_nm": 14, "median_speed_km_per_s": 2.2, "median_lifetime_ps": 6.1, "percent_of_heat_capacity_that_carries_half_the_heat": 0.72}, "frequency_below_which_heat_is_carried_cm-1": {"50%": 49, "90%": 193}, "percent_of_heat_by_frequency_cm-1": {"0 to 50": 51, "50 to 100": 27, "100 to 150": 8, "150 to 200": 4, "200 to 250": 3, "250 to 300": 2, "over 300": 4}, "percent_of_heat_by_branch": {"1": 19, "2": 26, "3": 12, "4": 8, "5": 4, "6": 1, "7 to 156": 30}, "modes_that_carry_the_most_heat": [{"branch": 2, "at": "q = (1/3, 0, 1/5)", "equivalent_wavevectors": 8, "frequency_cm-1": 35, "speed_km_per_s": 2.8, "lifetime_ps": 16, "percent_of_heat": 7.4}, {"branch": 2, "at": "q = (0, 0, 1/5)", "equivalent_wavevectors": 2, "frequency_cm-1": 23, "speed_km_per_s": 2.9, "lifetime_ps": 45, "percent_of_heat": 5.8}, {"branch": 1, "at": "q = (0, 0, 1/5)", "equivalent_wavevectors": 2, "frequency_cm-1": 23, "speed_km_per_s": 2.9, "lifetime_ps": 45, "percent_of_heat": 5.8}, {"branch": 2, "at": "q = (1/3, 0, 0)", "equivalent_wavevectors": 4, "frequency_cm-1": 26, "speed_km_per_s": 2.9, "lifetime_ps": 16, "percent_of_heat": 5.1}, {"branch": 3, "at": "q = (0, 0, 1/5)", "equivalent_wavevectors": 2, "frequency_cm-1": 37, "speed_km_per_s": 3.9, "lifetime_ps": 20, "percent_of_heat": 4.5}, {"branch": 1, "at": "q = (1/3, 0, 1/5)", "equivalent_wavevectors": 8, "frequency_cm-1": 32, "speed_km_per_s": 2.3, "lifetime_ps": 13, "percent_of_heat": 4.1}, {"branch": 5, "at": "q = (1/3, 1/3, 0)", "equivalent_wavevectors": 4, "frequency_cm-1": 66, "speed_km_per_s": 4.2, "lifetime_ps": 5.7, "percent_of_heat": 3.1}, {"branch": 4, "at": "q = (1/3, 0, 0)", "equivalent_wavevectors": 4, "frequency_cm-1": 43, "speed_km_per_s": 3.3, "lifetime_ps": 7.4, "percent_of_heat": 3.0}], "heat_capacity_weighted_anharmonic_linewidth_percent_of_frequency": 2.7, "cubic_forces_at_classical_thermal_displacements_percent_of_harmonic": 15, "four_phonon_percent_of_heat_carrying_phonons_scattering": 7, "tunnelling_percent_of_conductivity": 29}, "structure": {"origin_choice": 2, "cell": {"a": 12.613, "c": 8.651}, "sites": [["Ba", "8a", 0, 0.25, 0.375], ["Mn", "16f", 0.1688, 0.4188, 0.125], ["V", "16e", 0.0788, 0, 0.25], ["O", "32g", 0.0015, 0.0879, 0.657], ["O", "32g", 0.1554, 0.0722, 0.3796]], "relaxed_in": "r²SCAN+U (U = 1.7 eV on Mn and 1 eV on V)", "starting_structure": "a measured one from the Crystallography Open Database"}, "ground_state": {"method": "r²SCAN+U", "program": "dft", "energy_above_hull_meV_per_atom": 0, "magnetic_order": "antiferromagnetic"}, "notes_on_the_results": {"notes": ["The conductivity would be 5% higher without four-phonon scattering, and 1% higher in the relaxation-time approximation.", "Our own correction for the longest sound waves, which phono3py's mesh samples poorly, gives 12% of the conductivity.", "The grains' walls are taken to scatter every phonon. The conductivity in grains includes 0.57 W/(m K) of tunnelling, which was calculated again with the walls' scattering added to the modes' widths. The values by axis within one grain include tunnelling.", "Tunnelling isn't calculated again for the mean values without four-phonon scattering and with one isotope of each element, but is held at 0.57 W/(m K).", "By the fitted force constants, the lowest optical mode at Γ is 23 cm⁻¹, with 47% of its kinetic energy on Ba, 25% on O (18% on O1) and 24% on V; and the lowest mode of the waves that double the cell, at q = (1/2, 1/2, 0), is 32 cm⁻¹, with 67% of its kinetic energy on Ba, 15% on O (10% on O1) and 11% on V. Under 40 cm⁻¹ the fit can be off by tens of cm⁻¹, and can hide a weak instability. A mode can be low because its atoms are heavy, so these shares needn't show which atom is held most loosely.", "A separate calculation of its harmonic spectrum, by frozen waves, found no imaginary mode at its own wavevectors."]}, "run_times": {"this_property": ["Drawing of randomly displaced supercells: 4 s on 4 vCPUs (AMD EPYC).", "r²SCAN+U single point, 32 runs (spin-polarised): from 40 s (156 atoms, 2 k-points) to 3.6 min (260 atoms, 4 k-points) on 16 vCPUs (AMD EPYC), summing to 58 min.", "PBEsol+U single point, 2 runs (52 atoms, spin-polarised): 19 s (3×3×3 k-mesh) and 42 s (81 k-points) on 16 vCPUs (AMD EPYC).", "PBEsol+U relaxation (52 atoms, 3×3×3 k-mesh, spin-polarised, 4 steps): 30 s on 16 vCPUs (AMD EPYC).", "PBEsol+U single point with band energies, 3 runs (52 atoms, 81 k-points, spin-polarised): from 69 s (bands at 15 k-points) to 1.8 min (bands at 33 k-points) on 16 vCPUs (AMD EPYC), summing to 4.2 min.", "PBEsol+U DFPT permittivity and Born charges with their ground state (52 atoms, 3×3×3 k-mesh, further k-points of its own for the field's response, spin-polarised): 1.9 min on 16 vCPUs (AMD EPYC).", "phono3py and FourPhonon, phonon Boltzmann transport with three-phonon scattering and randomly sampled four-phonon processes, after a fit of force constants to given forces (52 atoms, 90 three-phonon q-points): 8.1 min on 16 vCPUs (AMD EPYC).", "Together these used 20 vCPU-hours."]}}